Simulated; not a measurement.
{"formula": "Cu2WO4", "space_group": "P-1", "property": "effective masses", "method": {"name": "r²SCAN without spin–orbit coupling or phonons, as the bare bands' conductivity masses, averaged over each edge's carriers at 300 K", "program": "The DFT code and BoltzTraP2 26.3.1"}, "notes": ["A carrier's mass is the harmonic mean over directions.", "The distance to the next band is the least at one k-point, among the states within 0.1 eV of the edge.", "Spin–orbit coupling on its heavy atoms can change the masses markedly.", "Coordinates of k are in the reciprocal axes of the conventional cell.", "The remaining notes are on the crystal's structure and ground state.", "r²SCAN binds monovalent Cu in oxides too weakly against divalent Cu and the metal, by about 0.1 eV for each Cu atom in our test against measurement. So it makes Cu₂O unstable against CuO and Cu, though the real one is stable.", "r²SCAN puts Cu's and Ag's filled d levels too high, so such a compound's gap is typically 0.8 to 1.5 eV too narrow, and can close."], "caution": "Some of these results are doubtful; see the notes after them.", "structure": {"cell": {"a": 5.861, "b": 7.891, "c": 8.141, "alpha": 110.18, "beta": 95.09, "gamma": 92.99}, "sites": [["Cu", "1a", 0, 0, 0], ["Cu", "1b", 0, 0, 0.5], ["Cu", "2i", 0.1282, 0.3616, 0.048], ["Cu", "2i", 0.1429, 0.2423, 0.3368], ["Cu", "2i", 0.2192, 0.7041, 0.4013], ["W", "2i", 0.3476, 0.6381, 0.7748], ["W", "2i", 0.4913, 0.0719, 0.82], ["O", "2i", 0.1342, 0.6644, 0.6026], ["O", "2i", 0.139, 0.5417, 0.8756], ["O", "2i", 0.2494, 0.0651, 0.6695], ["O", "2i", 0.28, 0.8216, 0.2472], ["O", "2i", 0.2921, 0.9226, 0.9488], ["O", "2i", 0.4196, 0.287, 0.0085], ["O", "2i", 0.4341, 0.1735, 0.2867], ["O", "2i", 0.4891, 0.4537, 0.6582]], "relaxed_in": "r²SCAN", "starting_structure": "a calculated one from the Materials Project"}, "values": {"electron_mass_mₑ": 4.4, "electron_masses_by_direction_mₑ": {"at 9° from a": 2.8, "at 9° from c": 4.4, "at 8° from the normal to the ac plane": 10}, "electron_density_of_states_mass_mₑ": 5.9, "effective_density_of_conduction_states_at_300_K_per_cm3": 3.6e+20, "conduction_bottom_at": "near k = (0.06, 0.5, −0.04)", "distance_to_the_next_conduction_band_eV": 0.0, "hole_mass_mₑ": 9.4, "hole_masses_by_direction_mₑ": {"at 13° from [1−10]": 5.5, "at 20° from the normal to the ab plane": 11, "at 28° from [110]": 24}, "hole_density_of_states_mass_mₑ": 8.8, "effective_density_of_valence_states_at_300_K_per_cm3": 6.5e+20, "valence_top_at": "near k = (0.06, 0.5, −0.04)", "distance_to_the_next_valence_band_eV": 0.06}, "ground_state": {"method": "r²SCAN", "program": "dft", "energy_above_hull_meV_per_atom": 54, "magnetic_order": "none"}, "notes_on_the_results": {"notes": ["The gap of these bands, 1.30 eV, is well under HSE06's with spin–orbit coupling, 2.29, so their edges may be other states than the real ones, or have other shapes.", "The remaining notes are on the crystal's structure and ground state.", "The crystal's relaxation began in space group P1 with 28 atoms in the primitive cell, and ended within 0.03 Å of the higher symmetry of space group P-1.", "Learned potentials relaxed some other structures of this formula and put them higher, and DFT didn't calculate them, so one may still be lower."], "on_the_method": {"known_error": "We have no test on bands as narrow as its electrons' and holes', whose masses depend strongly on the functional, and whose real carriers often hop as small polarons."}}, "run_times": {"this_property": ["r²SCAN single point with band energies, 6 runs (28 atoms, 36 k-points): from 10 s (bands at 1 k-point) to 49 s (bands at 320 k-points) on 16 vCPUs (AMD EPYC), summing to 3.3 min.", "BoltzTraP2, band interpolation and Boltzmann transport (28 atoms, 8 bands, 617 irreducible k-points): 8 s on 4 vCPUs (Intel Xeon).", "Together these used 53 vCPU-minutes."]}}